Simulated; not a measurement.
{"series": "Capture at the levels of C_O–Zn_Al in α-Al₂O₃", "what_changes": "the charge", "about": "These values are gathered from the members' own records, and the series may have further members that aren't given here. A pair of members is compared in the methods that have both. The methods disagree on it if two put it in opposite orders, each by more than any stated margin, and it's otherwise too close to tell if one is within that margin. Signs are counted likewise. A percentage is null where the mean size is within the margin. Agreement between methods doesn't show that they're right.", "quantities": [{"quantity": "the level above the valence band, in eV", "methods_and_checks": ["DFT, in supercells of 120 to 224 sites, with the screened hybrid HSE06, r²SCAN with 1/ε∞ of exact exchange (DD-r²SCAN), the middle-range hybrid HISS and plain r²SCAN. Each has its own band edges and its own curves, along the line between the two charges' minima. A small v is a vacancy. HSE06's levels passed their lab check, missing 55 measured ones, mostly in Si, Ge and GaN, by 0.13 eV on average (10% of the gap), while HISS's and r²SCAN's failed it. HSE06's differences within a host missed by 0.14 eV, nearly their own mean size, its only three in oxides were about 0.4 eV too shallow, and no gate oxide or silicon nitride was checked."], "members": [{"member": "(+2/+1)", "note": "Its own record has further notes. In C_O–Zn_Al(+2), C has left its site. In C_O–Zn_Al(+1), C has left its site.", "HSE06": 3.02, "DD-r²SCAN": 4.19, "HISS": 3.7, "r²SCAN": 2.24}, {"member": "(+1/0)", "note": "0 is never the stable charge. Its own record has further notes. In C_O–Zn_Al(+1), C has left its site.", "HSE06": 3.46, "DD-r²SCAN": 4.31, "HISS": 4.03, "r²SCAN": 2.44}, {"member": "(0/-1)", "note": "0 is never the stable charge. Its own record has further notes.", "HSE06": 3.32, "DD-r²SCAN": 4.2, "HISS": 3.86, "r²SCAN": 2.38}], "agreement": {"margin": 0.03, "all methods": {"on_each_member's_sign": {"agree": 3, "disagree": 0}, "on_each_pair's_order": {"agree": 2, "disagree": 0, "too_close_to_tell": 1}}, "DD-r²SCAN against HSE06": {"on_each_member's_sign": {"agree": 3, "disagree": 0}, "on_each_pair's_order": {"agree": 2, "disagree": 0, "too_close_to_tell": 1}, "mean_difference": 0.967, "mean_absolute_difference_as_percent_of_the_mean_size": 29.6, "mean_absolute_difference_in_changes_between_members_as_percent_of_their_mean_size": 72.7}, "HISS against HSE06": {"on_each_member's_sign": {"agree": 3, "disagree": 0}, "on_each_pair's_order": {"agree": 3, "disagree": 0}, "mean_difference": 0.597, "mean_absolute_difference_as_percent_of_the_mean_size": 18.3, "mean_absolute_difference_in_changes_between_members_as_percent_of_their_mean_size": 31.8}, "r²SCAN against HSE06": {"on_each_member's_sign": {"agree": 3, "disagree": 0}, "on_each_pair's_order": {"agree": 3, "disagree": 0}, "mean_difference": -0.913, "mean_absolute_difference_as_percent_of_the_mean_size": 28.0, "mean_absolute_difference_in_changes_between_members_as_percent_of_their_mean_size": 54.5}}}, {"quantity": "the mean of the two charges' relaxation energies, in eV", "methods_and_checks": ["DFT, in supercells of 120 to 224 sites, with the screened hybrid HSE06, r²SCAN with 1/ε∞ of exact exchange (DD-r²SCAN), the middle-range hybrid HISS and plain r²SCAN. Each has its own band edges and its own curves, along the line between the two charges' minima. A small v is a vacancy. These missed their lab check: 20 in HSE06, mostly in GaN, were too large by 0.17 eV on average (53% of their mean), as an offset and not a factor, though changes within a host were good to 28%."], "members": [{"member": "(+2/+1)", "note": "Its own record has further notes. In C_O–Zn_Al(+2), C has left its site. In C_O–Zn_Al(+1), C has left its site.", "HSE06": 1.61, "DD-r²SCAN": 1.74, "HISS": 1.73, "r²SCAN": 1.57}, {"member": "(+1/0)", "note": "0 is never the stable charge. Its own record has further notes. In C_O–Zn_Al(+1), C has left its site.", "HSE06": 3.24, "DD-r²SCAN": 3.5, "HISS": 3.55, "r²SCAN": 3.01}, {"member": "(0/-1)", "note": "0 is never the stable charge. Its own record has further notes.", "HSE06": 3.15, "DD-r²SCAN": 3.38, "HISS": 3.49, "r²SCAN": 2.8}], "agreement": {"margin": 0.03, "all methods": {"on_each_member's_sign": {"agree": 3, "disagree": 0}, "on_each_pair's_order": {"agree": 3, "disagree": 0}}, "DD-r²SCAN against HSE06": {"on_each_member's_sign": {"agree": 3, "disagree": 0}, "on_each_pair's_order": {"agree": 3, "disagree": 0}, "mean_difference": 0.207, "mean_absolute_difference_as_percent_of_the_mean_size": 7.7, "mean_absolute_difference_in_changes_between_members_as_percent_of_their_mean_size": 8.0}, "HISS against HSE06": {"on_each_member's_sign": {"agree": 3, "disagree": 0}, "on_each_pair's_order": {"agree": 3, "disagree": 0}, "mean_difference": 0.257, "mean_absolute_difference_as_percent_of_the_mean_size": 9.6, "mean_absolute_difference_in_changes_between_members_as_percent_of_their_mean_size": 13.5}, "r²SCAN against HSE06": {"on_each_member's_sign": {"agree": 3, "disagree": 0}, "on_each_pair's_order": {"agree": 3, "disagree": 0}, "mean_difference": -0.207, "mean_absolute_difference_as_percent_of_the_mean_size": 7.8, "mean_absolute_difference_in_changes_between_members_as_percent_of_their_mean_size": 19.0}}}, {"quantity": "the classical barrier to capturing an electron, in eV, where the level is in the gap and the curves give one under 2.5", "methods_and_checks": ["DFT, in supercells of 120 to 224 sites, with the screened hybrid HSE06, r²SCAN with 1/ε∞ of exact exchange (DD-r²SCAN), the middle-range hybrid HISS and plain r²SCAN. Each has its own band edges and its own curves, along the line between the two charges' minima. A small v is a vacancy. These missed their lab check: half of 16 in HSE06 were 0.12 to 2.3 eV where the measured activation energy is under 0.09, so a high one doesn't show that the real capture is slow."], "members": [{"member": "(+2/+1)", "note": "Its own record has further notes. In C_O–Zn_Al(+2), C has left its site. In C_O–Zn_Al(+1), C has left its site.", "HSE06": 2.16, "r²SCAN": 1.99}, {"member": "(+1/0)", "note": "0 is never the stable charge. Its own record has further notes. In C_O–Zn_Al(+1), C has left its site. HSE06's, HISS's and r²SCAN's rest on an extended curve.", "HSE06": 0.0, "HISS": 0.01, "r²SCAN": 0.0}, {"member": "(0/-1)", "note": "0 is never the stable charge. Its own record has further notes. HSE06's, HISS's and r²SCAN's rest on an extended curve.", "HSE06": 0.0, "HISS": 0.0, "r²SCAN": 0.0}], "agreement": {"margin": 0.03, "all methods": {"on_each_member's_sign": {"agree": 1, "disagree": 0, "too_close_to_tell": 2}, "on_each_pair's_order": {"agree": 2, "disagree": 0, "too_close_to_tell": 1}}, "r²SCAN against HSE06": {"on_each_member's_sign": {"agree": 1, "disagree": 0, "too_close_to_tell": 2}, "on_each_pair's_order": {"agree": 2, "disagree": 0, "too_close_to_tell": 1}, "mean_difference": -0.0567, "mean_absolute_difference_as_percent_of_the_mean_size": 7.9, "mean_absolute_difference_in_changes_between_members_as_percent_of_their_mean_size": 7.9}, "HISS against HSE06": {"on_each_member's_sign": {"agree": 0, "disagree": 0, "too_close_to_tell": 2}, "on_each_pair's_order": {"agree": 0, "disagree": 0, "too_close_to_tell": 1}, "mean_difference": 0.005, "mean_absolute_difference_as_percent_of_the_mean_size": null, "mean_absolute_difference_in_changes_between_members_as_percent_of_their_mean_size": null}}}, {"quantity": "the classical barrier to capturing a hole, in eV, where the level is in the gap and the curves give one under 2.5", "methods_and_checks": ["DFT, in supercells of 120 to 224 sites, with the screened hybrid HSE06, r²SCAN with 1/ε∞ of exact exchange (DD-r²SCAN), the middle-range hybrid HISS and plain r²SCAN. Each has its own band edges and its own curves, along the line between the two charges' minima. A small v is a vacancy. These missed their lab check: half of 16 in HSE06 were 0.12 to 2.3 eV where the measured activation energy is under 0.09, so a high one doesn't show that the real capture is slow."], "members": [{"member": "(+2/+1)", "note": "Its own record has further notes. In C_O–Zn_Al(+2), C has left its site. In C_O–Zn_Al(+1), C has left its site.", "HSE06": 0.35, "DD-r²SCAN": 0.93, "HISS": 0.6, "r²SCAN": 0.09}, {"member": "(+1/0)", "note": "0 is never the stable charge. Its own record has further notes. In C_O–Zn_Al(+1), C has left its site. HSE06's is not found, as the level stops moving.", "r²SCAN": 0.24}, {"member": "(0/-1)", "note": "0 is never the stable charge. Its own record has further notes. HSE06's is not found, as the level stops moving."}]}]}